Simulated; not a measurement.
{"formula": "Mg2HgZn2Se5", "space_group": "I-4m2", "property": "band gap under pressure", "method": {"name": "r²SCAN+rVV10, from cells of slightly less and more volume with the shape and atoms relaxed, at 0 K", "program": "dft", "known_error": "In our tests of r²SCAN on nine mostly stiff crystals without moments, the gap's dE/d ln V was on average 1.0 eV from the measured one and its dE/dP 7 meV per GPa, though a soft crystal's error per GPa can be many times that."}, "notes": ["The slopes leave out spin–orbit coupling, which can change them.", "The remaining notes are on the crystal's structure and ground state.", "The gap in r²SCAN+rVV10 is typically 20 to 30% too narrow, by our tests."], "values": {"gap_slope_with_pressure_meV_per_GPa": 52.1, "gap_slope_with_log_volume_eV": -2.99, "least_direct_gap_slope_with_log_volume_eV": -2.99, "hydrostatic_bulk_modulus_GPa": 57.5}, "structure": {"cell": {"a": 4.123, "c": 29.506}, "sites": [["Mg", "4e", 0, 0, 0.1987], ["Hg", "2a", 0, 0, 0], ["Zn", "4e", 0, 0, 0.3985], ["Se", "2c", 0, 0.5, 0.25], ["Se", "4f", 0, 0.5, 0.0562], ["Se", "4f", 0, 0.5, 0.6475]], "relaxed_in": "r²SCAN+rVV10", "starting_structure": "a calculated one, made by putting other elements into a structure from the Materials Project or the Crystallography Open Database and relaxing it with the learned potential PET-OMat"}, "ground_state": {"method": "r²SCAN+rVV10", "program": "dft", "energy_above_hull_meV_per_atom": 29, "band_gap_eV": 1.41, "band_gap_with_spin_orbit_eV": 1.31, "magnetic_order": "none"}, "notes_on_the_results": {"notes": ["With 2% less and more volume (steps of 0.02 in ln V), and the shape and atoms relaxed, the pressure changes by +1.20 and −1.10 GPa, which is a bulk modulus of 57.5 GPa. Each 1% of volume changes a by 0.35% and c by 0.30%.", "The r²SCAN+rVV10 gap changes by +60 meV when squeezed and by −60 meV when stretched, so dE/d ln V is −2.99 eV and dE/dP is 52.1 meV per GPa.", "The gap stays direct, so the least direct gap has nearly the same slope."]}, "run_times": {"this_property": ["r²SCAN+rVV10 relaxation in a fixed cell, 5 runs (10 atoms, 243 k-points): from 14 s (2 steps) to 20 s (3 steps) on 16 vCPUs (AMD EPYC), summing to 84 s.", "r²SCAN+rVV10 single point with band energies, 3 runs (10 atoms, 49 k-points, bands at 34 k-points): 15 to 17 s each on 4 vCPUs (AMD EPYC), summing to 48 s.", "Together these used 26 vCPU-minutes."]}}